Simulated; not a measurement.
{"formula": "Sr2LaV3O9", "space_group": "C2/m", "property": "magnetic ground state among collinear orders", "method": {"name": "r²SCAN+U (U = 1 eV on V)", "program": "dft", "known_error": "On oxides and halides with a U in our tests, it told rightly whether a magnet has a net moment or is an antiferromagnet in 158 of 184, missed measured ordered moments by 0.3 μB on average, and gave an order to 10 of 11 that really have none. Its competing phases and elements may have used one too. Put on one zero, their energies agreed within 0.13 meV per atom in nine of ten, but about one magnetic run in fifty ended in another state."}, "notes": ["The moments are spins alone, and a site's is that within a sphere whose radius is about 0.4 of its atom's shortest bond.", "A label such as V1 counts that element's sites, in the structure's order.", "In our tests on oxides, the gap in r²SCAN with a U missed measured ones by 0.5 eV on average, and was about as often too wide as too narrow.", "With a U, an order of the d orbitals can distort a crystal far more than it really does."], "caution": "Some of these results are doubtful; see the notes after them.", "structure": {"cell": {"a": 9.416, "b": 5.525, "c": 6.722, "beta": 91.05}, "sites": [["Sr", "4i", 0.3333, 0, 0.3314], ["La", "2a", 0, 0, 0], ["V", "2c", 0, 0, 0.5], ["V", "4i", 0.3329, 0, 0.8275], ["O", "2b", 0, 0.5, 0], ["O", "4e", 0.25, 0.25, 0], ["O", "4i", 0.1754, 0, 0.67], ["O", "8j", 0.0761, 0.2457, 0.3239]], "relaxed_in": "r²SCAN+U (U = 1 eV on V)", "starting_structure": "a guess, made by putting other elements into another crystal's structure, and relaxing or resizing it with learned potentials"}, "values": {"magnetic_order": "antiferromagnetic", "kind_of_order_is_decided_in_this_method": true, "net_moment_μB_per_formula_unit": 0.0, "site_moments_μB": {"V1": [1.29, -1.29], "V2": [0.84, -0.84], "O3": [0.05, -0.05]}, "list_of_orders": [{"order": "the ground state's order (spins opposed in none of the V1–V2 pairs at 3.80 Å, all of the V2–V2 pairs at 3.87 Å, none of the V1–V2 pairs at 3.88 Å and all of the V2–V2 pairs at 3.96 Å)", "energy_meV_per_magnetic_atom": -13.3}, {"order": "spins opposed in none of the V1–V2 pairs at 3.80 Å, none of the V2–V2 pairs at 3.87 Å, half of the V1–V2 pairs at 3.88 Å and half of the V2–V2 pairs at 3.96 Å", "energy_meV_per_magnetic_atom": -10.0}, {"order": "spins opposed in none of the V1–V2 pairs at 3.80 Å, all of the V2–V2 pairs at 3.87 Å, half of the V1–V2 pairs at 3.88 Å and half of the V2–V2 pairs at 3.96 Å", "energy_meV_per_magnetic_atom": -9.6}, {"order": "parallel spins", "energy_meV_per_magnetic_atom": 0}, {"order": "spins opposed in all of the V1–V2 pairs at 3.80 Å, all of the V2–V2 pairs at 3.87 Å, all of the V1–V2 pairs at 3.88 Å and all of the V2–V2 pairs at 3.96 Å", "energy_meV_per_magnetic_atom": 49}]}, "ground_state": {"method": "r²SCAN+U", "program": "dft", "energy_above_hull_meV_per_atom": 8}, "notes_on_the_results": {"notes": ["By their coarse meshes of k-points, the list's energies can be several meV off.", "The crystal's relaxation began in space group P-3m1 with 15 atoms in the primitive cell, and didn't keep that symmetry.", "Spins are parallel out to 3.80 Å, and opposed in all of the V2–V2 pairs at 3.87 Å and in none of the V1–V2 pairs at 3.88 Å. The spins form (001) layers 2.3 Å apart, three up and three down. The pairs that O bridges at over 140° are V–O–V at 3.80 Å (179°), all parallel; V–O–V at 3.88 Å (174 to 180°), 1/5 opposed; and V–O–V at 3.95 Å (180°), all opposed.", "This is the lowest state found from 14 collinear starts. The list's distances and energies, per V, are from rougher runs with fewer k-points, on the structure relaxed from parallel spins. With the two compared states relaxed and with the full k-points, this state lies 13.8 meV per V below parallel spins. The list leaves out further states, from −6.5 up.", "The electrons with a U may settle in several states, and this is the lowest that a search found in this cell. The orbitals with a U have less symmetry than the starting structure, and the atoms were free to follow."]}}